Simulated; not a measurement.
{"formula": "Ba3BiSb2O9", "space_group": "P-3m1", "property": "electric field gradients and quadrupole couplings", "method": {"name": "r²SCAN", "program": "dft", "known_error": "In our tests on 74 crystals, 83 quadrupole couplings of various elements lay typically 10% from the measured ones, and within 25% four times in five, though small ones can be far off."}, "notes": ["The gradients are for atoms at rest. Vzz is the tensor's principal value of largest size. A coupling is the size of eQVzz/h, for the isotope's tabulated quadrupole moment Q (Stone, IAEA, INDC(NDS)-0833, 2021, and for Bi arXiv:2503.19488). A site's number counts its element's sites in the structure's order. The gradients are calculated with harder PAW data than usual, which can change the gradients at elements other than Bi by about a tenth.", "Spin–orbit coupling is left out, which can move the gradients at and beside Bi and Sb. In our tests it moved some heavy elements' by next to nothing, and Bi's in Bi₂Se₃ by over half."], "caution": "Some of these results are doubtful; see the notes after them.", "structure": {"cell": {"a": 6.041, "c": 7.416}, "sites": [["Ba", "1a", 0, 0, 0], ["Ba", "2d", "1/3", "2/3", 0.3259], ["Bi", "1b", 0, 0, 0.5], ["Sb", "2d", "1/3", "2/3", 0.8378], ["O", "3e", 0.5, 0, 0], ["O", "6i", 0.1762, 0.8238, 0.6846]], "relaxed_in": "r²SCAN", "starting_structure": "a calculated one from the Alexandria database"}, "values": {"sites": {"Ba1": {"Vzz_1e21_V_per_m2": 0.0}, "Ba2": {"Vzz_1e21_V_per_m2": 0.41, "asymmetry": 0.0, "isotope": "137Ba", "quadrupole_coupling_size_MHz": 2.33, "highest_NQR_line_MHz": 1.16}, "Bi": {"Vzz_1e21_V_per_m2": -7.3, "asymmetry": 0.0, "Vzz_axis": "along c", "isotope": "209Bi", "quadrupole_coupling_size_MHz": 74.5, "highest_NQR_line_MHz": 12.4}, "Sb": {"Vzz_1e21_V_per_m2": -3.96, "asymmetry": 0.0, "isotope": "121Sb", "quadrupole_coupling_size_MHz": 52.0, "highest_NQR_line_MHz": 15.6}, "O1": {"Vzz_1e21_V_per_m2": 12.7, "asymmetry": 0.02, "isotope": "17O", "quadrupole_coupling_size_MHz": 7.86, "highest_NQR_line_MHz": 2.36}, "O2": {"Vzz_1e21_V_per_m2": 8.91, "asymmetry": 0.03, "isotope": "17O", "quadrupole_coupling_size_MHz": 5.51, "highest_NQR_line_MHz": 1.65}}}, "ground_state": {"method": "r²SCAN", "program": "dft", "energy_above_hull_meV_per_atom": 66, "magnetic_order": "none"}, "notes_on_the_results": {"notes": ["At Bi, a coarser mesh of k-points changes the gradient by 9%.", "By Löwdin's projections, Bi's p orbital along the axis of Vzz holds 0.54 electrons, and the two across it 0.53 each on average. These counts move charge from anions to cations, so they compare only between sites with like neighbours, and to about 0.03 electron. In our tests an imbalance of under 0.2 electron followed the gradient poorly.", "At Ba1, Vzz is under 0.005 in size, and is counted as zero.", "At Ba2, Sb, O1 and O2, a coarser mesh of k-points may change the gradient by up to a quarter, or by 0.04 × 10²¹ V/m² where it is small.", "The remaining notes are on the crystal's structure and ground state.", "The ground state's Fermi level lies about 1.7 eV above a gap of about 0.4 eV, with 1 electron between them for every 15 atoms.", "By the formula's charges, its Sb has a partly filled s shell, so in the real crystal those ions may split into two valences and open a gap. In our tests BaBiO₃, SrBiO₃ and BiO₂ were metals with one Bi site, but had gaps in lower forms with two."]}, "run_times": {"this_property": ["r²SCAN single point with electric field gradients, 2 runs (15 atoms, 800 eV cutoff): 35 s (448 k-points) and 47 s (972 k-points) on 16 vCPUs (Intel Xeon).", "r²SCAN single point (15 atoms, 448 k-points): 13 s on 16 vCPUs (Intel Xeon).", "Together these used 25 vCPU-minutes."]}}